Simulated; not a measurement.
{"material": "amorphous SiO₂/largely crystalline HfO₂ with an oxide layer of 75% Mo and 25% Sc", "family": "dipole layers between amorphous silica and largely crystalline hafnia", "design": {"dopant": "Sc", "codopant": "Mo", "share": 75}, "added_cations_1e14_per_cm2": {"Mo": 5.44, "Sc": 1.81}, "method": "Learned potentials made this structure. NEP89 quenched the two films, and PET-MAD relaxed them, and then, with every mass set to 25 u, melted the middle of the stack at 5000 K, held it at 3200 K for 4.5 ps, cooled it to 1400 K in 9 ps and then to 100 K, and relaxed it. r²SCAN at 500 eV (PAW, Γ point, dipole correction) then relaxed it for up to 12 steps, towards 0.12 eV/Å. Atoms tagged 0 stayed where the potentials put them, and those tagged 2 moved as one body. The undoped stacks' and crystalline oxides' values were calculated beforehand in the DFT code, with the same PAW files. A threshold shift is the vacuum step of a blank, which is the same stack with a layer of HfO₂, less this stack's.", "check_against_measurements": "This method missed its check: for six elements, differences between mean shifts were 0.32 V off, where 0.25 was allowed and predicting no change gives 0.44. That supports a large change's direction, and not its size. The other quantities are unchecked. No measured shift was compared for Mo. Measured with Sc alone, in other stacks: −0.05 V for a whole film of its oxide, with fixed charge taken out (Adachi et al., ECS Transactions 11(4), 157, 2007).", "limits": "There is no silicon channel, gate metal or fixed charge, and the layer was put at the interface by hand. The potentials have no explicit long-range electrostatics. PET-MAD's energies favour large dipoles more than r²SCAN's do, so it probably exaggerates differences between layers. The slab's free faces can set its gap. The melt's height is fixed by an assumed volume for each oxide, which the added thickness mostly repeats.", "note": "This is one small glass. Its step scatters from glass to glass by 0.6 to 1.2 V, depending on the layer, so only the mean of many is a prediction. A state's shares are as the DFT code divides it among the atoms, and another division would give other shares.", "zero_of_the_shifts": "The blank only adds HfO₂ to HfO₂, which should shift nothing, yet its vacuum step lies 0.26 ± 0.05 V from that of the stack with no layer, for an unknown cause. So the zero of these shifts is unsure by about that much, and those from the blank were mostly more negative than the measured ones. This layer's mean shift is negative from the blank and positive from the stack with no layer, so the calculation doesn't show which way it moves a threshold.", "threshold_shift_of_all_cells_V": {"mean": -0.142, "standard_error": 0.07, "cells": 127, "mean_from_the_stack_with_no_layer": 0.121}, "r2SCAN": {"vacuum_step_hafnia_less_silica_eV": -1.727, "slab_gap_eV": 0.745, "highest_filled_state_shares": {"O": 0.94, "Si": 0.06, "Hf": 0.0, "Sc": 0.0, "Mo": 0.0}, "lowest_empty_state_shares": {"O": 0.32, "Si": 0.0, "Hf": 0.05, "Sc": 0.0, "Mo": 0.63}, "threshold_shift_V": 0.72, "largest_force_left_eV_per_angstrom": 0.093, "dopants": {"Mo": {"effective_coordination_number": 4.05, "oxygen_bond_angstrom": 1.793, "share_of_its_oxygens_on_Si": 0.17, "share_of_its_oxygens_on_Hf": 0.38}, "Sc": {"effective_coordination_number": 5.44, "oxygen_bond_angstrom": 2.113, "share_of_its_oxygens_on_Si": 0.0, "share_of_its_oxygens_on_Hf": 0.64}}, "Si_O_Si_bridges": 46, "oxygens_on_one_Si": 5, "O_O_bonds": 0}, "structure_from_the_learned_potentials": {"cell_angstrom": [10.5, 10.5, 30.0], "elements": "O Si O Si O O O O O O Si O Si O O O O Si O Si O O O Si O O Si O O O O Si Si Si O O Si O Si O O O O O O O Si Si Si O Si O Si Si O Si O O O O Si O Si Si O O O O O O Si O O Hf O O Hf Hf Hf Hf O Hf O O Hf O Hf Hf Hf Hf O Hf O O O Hf O O Hf Hf O O O O O O O O O O O Hf Hf O O O O O Hf O Hf Hf O Hf Hf O O O Hf O O O O O O O Hf O O O O O O O Sc O O O Mo Mo O Mo O O Sc O O O O Mo O Mo O O O O O O O O Mo O O", "tags": "01110011101001001010010001100110000011100011000111010000011110111111101121121222211212222111122112211222212212121121222121121112222112111112121111111111111111111111111111111", "positions_angstrom": [[3.092, 1.121, 7.432], [1.33, 7.673, 11.676], [5.409, 6.026, 9.538], [7.254, 8.976, 11.882], [2.183, 6.984, 5.641], [3.866, 6.94, 7.682], [1.578, 2.236, 9.398], [7.73, 1.91, 15.664], [2.163, 1.021, 11.605], [9.058, 6.115, 8.35], [2.731, 10.259, 10.729], [5.565, 9.463, 7.274], [1.804, 0.98, 8.398], [8.16, 3.032, 10.526], [3.583, 2.873, 5.618], [0.832, 9.074, 6.28], [8.977, 0.758, 9.545], [8.568, 6.41, 6.84], [1.953, 10.161, 9.305], [7.041, 9.083, 7.836], [3.903, 4.361, 7.915], [7.143, 6.867, 17.68], [1.005, 6.893, 7.953], [4.42, 4.039, 6.401], [9.868, 6.897, 5.95], [6.602, 7.549, 11.508], [5.64, 0.941, 10.748], [9.535, 0.22, 5.272], [8.294, 2.97, 7.901], [10.393, 2.218, 11.574], [2.507, 8.762, 11.308], [8.001, 0.454, 5.804], [0.483, 0.132, 6.006], [3.167, 1.306, 5.827], [6.786, 10.088, 5.066], [8.024, 4.979, 6.217], [2.903, 5.243, 11.613], [6.304, 4.887, 11.768], [5.363, 3.704, 12.383], [7.524, 7.674, 7.082], [7.779, 2.079, 5.626], [0.487, 0.898, 7.453], [7.257, 9.139, 9.403], [8.554, 3.297, 13.292], [7.997, 10.326, 7.333], [5.934, 3.531, 6.608], [3.774, 6.914, 6.037], [7.985, 2.043, 9.253], [1.435, 2.4, 11.028], [0.336, 7.147, 10.481], [7.532, 3.424, 6.549], [4.196, 6.455, 11.816], [3.947, 5.738, 8.788], [5.308, 9.598, 5.677], [4.627, 8.132, 5.326], [0.841, 7.464, 6.429], [4.285, 0.281, 5.26], [6.463, 1.437, 9.411], [4.271, 0.173, 10.381], [9.737, 8.708, 8.855], [8.802, 9.665, 9.76], [4.343, 5.45, 5.573], [10.263, 7.142, 8.983], [5.622, 6.281, 11.149], [5.902, 3.416, 13.948], [1.827, 6.296, 12.344], [1.842, 3.878, 11.426], [2.858, 5.557, 9.944], [8.764, 9.22, 11.321], [1.712, 0.873, 5.195], [9.171, 3.244, 11.747], [5.456, 2.269, 11.653], [3.744, 3.094, 22.927], [5.02, 1.966, 19.202], [10.342, 3.343, 20.208], [8.945, 8.34, 24.882], [9.18, 6.904, 17.378], [10.241, 3.089, 24.51], [2.33, 8.341, 23.409], [4.993, 3.089, 24.511], [6.465, 10.089, 23.119], [5.864, 8.154, 18.556], [7.707, 1.245, 21.236], [8.994, 6.588, 22.924], [8.347, 3.026, 20.576], [8.944, 1.342, 24.881], [10.241, 6.588, 24.509], [10.243, 10.088, 24.51], [7.578, 1.339, 23.406], [3.175, 10.177, 20.618], [5.05, 0.836, 20.85], [1.949, 3.229, 20.409], [2.576, 6.783, 19.086], [8.993, 10.088, 22.924], [3.696, 8.342, 24.885], [4.116, 10.485, 16.82], [3.577, 3.183, 19.288], [3.695, 4.846, 24.886], [2.329, 4.842, 23.41], [10.118, 3.602, 18.101], [2.632, 4.95, 21.232], [0.886, 4.839, 24.932], [3.695, 1.342, 24.884], [8.945, 4.841, 24.882], [1.216, 6.591, 23.121], [2.982, 5.652, 16.423], [8.995, 3.09, 22.923], [6.138, 8.338, 24.93], [7.847, 4.888, 21.267], [6.467, 3.089, 23.121], [6.483, 3.315, 19.596], [4.993, 10.088, 24.511], [0.898, 8.048, 19.608], [6.904, 9.938, 18.967], [6.137, 1.339, 24.932], [2.506, 8.215, 21.237], [1.216, 3.09, 23.122], [1.216, 10.091, 23.122], [7.58, 4.839, 23.406], [4.856, 9.938, 14.877], [2.328, 1.341, 23.41], [3.75, 6.625, 20.78], [7.591, 8.254, 21.265], [7.578, 8.34, 23.406], [6.606, 10.045, 20.923], [0.197, 6.613, 20.806], [8.591, 2.306, 18.534], [3.744, 10.09, 22.926], [4.992, 6.588, 24.51], [6.465, 6.589, 23.119], [3.745, 6.592, 22.926], [7.44, 9.01, 13.532], [9.288, 8.06, 15.796], [0.887, 8.34, 24.934], [2.248, 0.498, 16.34], [1.429, 9.882, 19.656], [8.802, 6.624, 20.781], [0.995, 1.86, 18.357], [4.922, 8.699, 20.382], [0.887, 1.339, 24.934], [6.411, 4.091, 16.631], [6.137, 4.838, 24.932], [4.475, 8.621, 17.327], [1.511, 4.412, 18.61], [6.627, 5.011, 18.512], [0.79, 7.537, 17.619], [0.024, 5.333, 16.892], [0.097, 10.333, 15.008], [9.746, 5.04, 13.661], [0.552, 1.004, 16.844], [1.555, 8.029, 15.187], [0.114, 8.618, 14.56], [5.862, 7.25, 15.079], [2.328, 1.435, 21.251], [7.705, 0.718, 17.478], [9.716, 4.804, 11.808], [6.434, 10.349, 11.65], [3.865, 4.175, 12.523], [9.698, 0.006, 17.412], [7.22, 3.502, 15.173], [0.48, 8.604, 12.742], [6.297, 8.869, 14.959], [9.682, 6.774, 13.768], [3.7, 0.352, 18.756], [0.695, 4.474, 14.265], [10.352, 2.513, 16.222], [9.299, 7.888, 19.124], [5.335, 6.281, 19.498], [7.053, 9.442, 16.468], [8.468, 4.856, 15.232], [1.78, 5.898, 17.555], [5.607, 1.303, 17.325], [8.714, 5.114, 18.772]]}, "structure_after_r2SCAN": {"cell_angstrom": [10.5, 10.5, 30.0], "elements": "O Si O Si O O O O O O Si O Si O O O O Si O Si O O O Si O O Si O O O O Si Si Si O O Si O Si O O O O O O O Si Si Si O Si O Si Si O Si O O O O Si O Si Si O O O O O O Si O O Hf O O Hf Hf Hf Hf O Hf O O Hf O Hf Hf Hf Hf O Hf O O O Hf O O Hf Hf O O O O O O O O O O O Hf Hf O O O O O Hf O Hf Hf O Hf Hf O O O Hf O O O O O O O Hf O O O O O O O Sc O O O Mo Mo O Mo O O Sc O O O O Mo O Mo O O O O O O O O Mo O O", "tags": "01110011101001001010010001100110000011100011000111010000011110111111101121121222211212222111122112211222212212121121222121121112222112111112121111111111111111111111111111111", "positions_angstrom": [[3.092, 1.121, 7.432], [1.322, 7.581, 11.681], [5.42, 5.988, 9.538], [7.29, 8.926, 11.885], [2.183, 6.984, 5.641], [3.866, 6.94, 7.682], [1.593, 2.222, 9.408], [7.786, 1.588, 15.662], [2.226, 0.97, 11.592], [9.058, 6.115, 8.35], [2.754, 10.196, 10.713], [5.565, 9.463, 7.274], [1.804, 0.98, 8.398], [8.195, 2.982, 10.543], [3.583, 2.873, 5.618], [0.832, 9.074, 6.28], [8.996, 0.738, 9.536], [8.568, 6.41, 6.84], [1.977, 10.149, 9.289], [7.041, 9.083, 7.836], [3.903, 4.361, 7.915], [7.332, 6.454, 17.762], [1.005, 6.893, 7.953], [4.42, 4.039, 6.401], [9.868, 6.897, 5.95], [6.639, 7.499, 11.493], [5.661, 0.88, 10.762], [9.535, 0.22, 5.272], [8.294, 2.97, 7.901], [10.453, 2.136, 11.578], [2.451, 8.711, 11.297], [8.001, 0.454, 5.804], [0.483, 0.132, 6.006], [3.167, 1.306, 5.827], [6.786, 10.088, 5.066], [8.024, 4.979, 6.217], [2.962, 5.196, 11.637], [6.325, 4.82, 11.777], [5.397, 3.636, 12.418], [7.524, 7.674, 7.082], [7.779, 2.079, 5.626], [0.487, 0.898, 7.453], [7.274, 9.128, 9.402], [8.61, 3.101, 13.322], [7.997, 10.326, 7.333], [5.934, 3.531, 6.608], [3.774, 6.914, 6.037], [7.997, 2.018, 9.245], [1.492, 2.349, 11.039], [0.312, 7.061, 10.499], [7.532, 3.424, 6.549], [4.243, 6.412, 11.829], [3.947, 5.738, 8.788], [5.308, 9.598, 5.677], [4.627, 8.132, 5.326], [0.841, 7.464, 6.429], [4.285, 0.281, 5.26], [6.481, 1.396, 9.429], [4.314, 0.064, 10.401], [9.772, 8.691, 8.874], [8.821, 9.646, 9.757], [4.343, 5.45, 5.573], [10.266, 7.116, 8.987], [5.662, 6.222, 11.146], [5.998, 3.251, 13.952], [1.865, 6.228, 12.357], [1.933, 3.808, 11.448], [2.88, 5.543, 9.967], [8.792, 9.201, 11.32], [1.712, 0.873, 5.195], [9.208, 3.123, 11.765], [5.43, 2.217, 11.646], [3.966, 2.615, 23.051], [5.185, 1.518, 19.351], [10.489, 2.888, 20.331], [9.167, 7.861, 25.006], [9.365, 6.486, 17.478], [10.464, 2.61, 24.634], [2.552, 7.862, 23.533], [5.216, 2.61, 24.635], [6.687, 9.61, 23.243], [6.042, 7.711, 18.661], [7.901, 0.778, 21.354], [9.216, 6.11, 23.048], [8.501, 2.565, 20.678], [9.166, 0.863, 25.005], [10.464, 6.11, 24.633], [10.465, 9.609, 24.634], [7.801, 0.86, 23.53], [3.375, 9.708, 20.754], [5.259, 0.365, 20.978], [2.091, 2.749, 20.538], [2.778, 6.316, 19.205], [9.216, 9.609, 23.048], [3.918, 7.863, 25.009], [4.249, 10.071, 16.954], [3.71, 2.692, 19.418], [3.917, 4.367, 25.01], [2.551, 4.364, 23.534], [10.277, 3.164, 18.215], [2.824, 4.47, 21.348], [1.108, 4.361, 25.056], [3.917, 0.864, 25.008], [9.167, 4.362, 25.006], [1.439, 6.112, 23.245], [3.154, 5.208, 16.552], [9.217, 2.611, 23.047], [6.36, 7.86, 25.054], [8.044, 4.416, 21.4], [6.689, 2.61, 23.245], [6.634, 2.893, 19.7], [5.215, 9.61, 24.635], [1.091, 7.584, 19.726], [7.097, 9.493, 19.059], [6.36, 0.86, 25.056], [2.721, 7.733, 21.363], [1.438, 2.611, 23.246], [1.438, 9.612, 23.246], [7.802, 4.36, 23.53], [4.945, 9.599, 14.998], [2.551, 0.862, 23.534], [3.946, 6.14, 20.9], [7.8, 7.779, 21.382], [7.801, 7.861, 23.53], [6.819, 9.575, 21.027], [0.399, 6.155, 20.933], [8.722, 1.898, 18.627], [3.966, 9.612, 23.05], [5.215, 6.11, 24.634], [6.687, 6.11, 23.243], [3.967, 6.113, 23.05], [7.496, 8.879, 13.536], [9.509, 7.73, 15.98], [1.109, 7.861, 25.058], [2.367, 0.036, 16.512], [1.624, 9.411, 19.799], [9.005, 6.144, 20.895], [1.133, 1.448, 18.492], [5.131, 8.237, 20.504], [1.109, 0.86, 25.058], [6.53, 3.743, 16.66], [6.36, 4.359, 25.056], [4.68, 8.212, 17.425], [1.676, 3.98, 18.745], [6.796, 4.57, 18.565], [1.011, 7.104, 17.713], [0.202, 4.901, 17.008], [0.188, 10.054, 15.138], [9.833, 4.814, 13.772], [0.671, 0.584, 16.967], [1.713, 7.788, 15.21], [0.231, 8.338, 14.659], [6.05, 6.941, 15.05], [2.521, 0.961, 21.383], [7.833, 0.335, 17.529], [9.759, 4.668, 11.914], [6.475, 10.313, 11.69], [3.918, 4.156, 12.612], [9.839, -0.405, 17.575], [7.33, 3.197, 15.175], [0.469, 8.421, 12.822], [6.419, 8.58, 14.987], [9.782, 6.551, 13.912], [3.883, -0.11, 18.899], [0.809, 4.236, 14.293], [10.475, 2.113, 16.36], [9.504, 7.416, 19.244], [5.521, 5.83, 19.586], [7.244, 9.102, 16.477], [8.632, 4.51, 15.354], [1.945, 5.45, 17.684], [5.758, 0.89, 17.455], [8.869, 4.677, 18.885]]}, "run_times": ["melt and quench of 2 cells with the learned potential PET-MAD, 64 runs (173 atoms): 3,276 to 6,754 s each on 4 vCPUs (AMD EPYC).", "r²SCAN relaxation, 128 runs (173 atoms): 110 to 1,056 s each on 16 vCPUs (AMD EPYC, Intel Xeon).", "HSE06 single point, 4 runs (173 atoms): 512 to 878 s each on 16 vCPUs (AMD EPYC, Intel Xeon)."]}